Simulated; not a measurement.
{"formula": "CdIn2SnAs4", "space_group": "I-42m", "property": "thermal expansion", "method": {"name": "the quasi-harmonic approximation to first order (Grüneisen's relation), by finite displacements in r²SCAN+rVV10", "program": "The DFT code for the forces and stresses, with our own scripts for the phonons and their sums", "known_error": "In our test of r²SCAN on 24 metals, mostly elements, the mean coefficient near 300 K was typically 10% from the measured one, and nine in ten were within 27%, while along an axis r²SCAN and PBEsol differed by up to 7 × 10⁻⁶/K in seven metals, and by 17 in a layered one."}, "notes": ["The phonons are frozen waves at 3 special wavevectors, in supercells of up to 32 atoms, with the crystal pulled and pushed by up to 0.8%.", "The modes and the stiffness are kept as at 0 K, so above 300 K a real crystal's coefficient usually rises further than these do.", "The full quasi-harmonic approximation, which lets the crystal soften as it swells and here, as a simplification, takes each frequency as a straight line in the strain, is no surer than the first order.", "The listed modes are at the volume of 0 K, and their Grüneisen parameters are for pressure from all sides. A single mode's is less sure than a group's, above all at a low frequency.", "In a metal the axes are much less sure than their mean.", "Left out are defects, melting and other changes of phase, and any anharmonicity beyond the modes' shift with strain.", "A mean coefficient is over the directions, and at one temperature unless a range is named. The bulk moduli are Reuss's bound. Those at 0 and 300 K are the static lattice's at those temperatures' volumes, so they have only the softening that comes from swelling. The modes are grouped by frequency, and their Grüneisen parameters are weighted by heat capacity. Those, the thermal pressures and any compliances are at the volume of 0 K with zero-point motion, and the mean coefficient is the thermal pressure over three times the modulus there.", "Wavevectors q are in the reciprocal axes of the conventional cell.", "The values leave out spin–orbit coupling."], "caution": "The crystal's structure or ground state is in some doubt; see the notes after the results.", "values": {"mean_linear_expansion_at_300_K_1e-6_per_K": 4.9, "expansion_by_axis_at_300_K_1e-6_per_K": {"a": 5.0, "b": 5.0, "c": 4.8}, "thermal_pressure_by_axis_at_300_K_MPa_per_K": {"a": 0.86, "b": 0.86, "c": 0.85}, "compliances_at_0_K_per_TPa": {"S11 + S12": 13.7, "S13": -8.02, "S33": 21.9}, "mean_linear_expansion_by_temperature_1e-6_per_K": {"100 K": 2.0, "200 K": 4.3, "300 K": 4.9, "400 K": 5.2, "500 K": 5.3, "700 K": 5.4, "1000 K": 5.4, "1300 K": 5.5}, "mean_linear_expansion_from_300_to_1000_K_1e-6_per_K": 5.3, "fully_quasi_harmonic_expansion_at_300_K_1e-6_per_K": 5.1, "mean_gruneisen_parameter_at_300_K": 0.61, "mean_frequency_by_third_of_the_modes_cm-1": {"lowest": 54, "middle": 160, "highest": 219}, "gruneisen_parameter_by_third_of_the_modes": {"lowest": -0.8, "middle": 1.3, "highest": 1.5}, "part_of_mean_expansion_by_third_of_the_modes_1e-6_per_K": {"lowest": -2.2, "middle": 3.4, "highest": 3.7}, "thermal_pressure_at_300_K_MPa_per_K": 0.86, "zero_point_swelling_percent_of_volume": 0.3, "volume_at_300_K_Å3_per_atom": 28.2, "density_at_300_K_g_per_cm3": 5.6, "static_bulk_modulus_GPa": 59, "bulk_modulus_at_0_K_GPa": 58, "bulk_modulus_at_300_K_GPa": 58, "heat_capacity_at_constant_pressure_at_300_K_J_per_K_mol_atoms": 23.8, "specific_heat_at_300_K_J_per_g_K": 0.251, "calculated_wavevectors": [{"at": "q = (1/4, 1/4, 1/2)", "percent_of_zone": 50.0, "modes_as_cm-1_and_gruneisen_parameter": [[34, -1.2], [35, -1.0], [47, -1.8], [49, -1.5], [52, -1.5], [66, -0.3], [70, -0.2], [72, -0.2], [98, 1.1], [134, 1.2], [135, 1.2], [138, 1.1], [188, 1.47], [188, 1.57], [197, 1.4], [203, 1.52], [206, 1.5], [207, 1.54], [213, 1.51], [222, 1.42], [222, 1.41], [224, 1.48], [226, 1.44], [231, 1.35]]}, {"at": "q = (1/4, 1/4, 0)", "percent_of_zone": 25.0, "modes_as_cm-1_and_gruneisen_parameter": [[31, -0.7], [43, 0.0], [48, -1.8], [51, -1.1], [56, -1.0], [67, 0.0], [70, -0.2], [74, 1.2], [76, -0.3], [134, 1.2], [134, 1.1], [151, 1.1], [182, 1.43], [189, 1.54], [194, 1.45], [202, 1.48], [203, 1.56], [206, 1.57], [212, 1.51], [223, 1.47], [225, 1.46], [225, 1.5], [226, 1.43], [233, 1.3]]}, {"at": "q = (1/4, 1/4, 1)", "percent_of_zone": 25.0, "modes_as_cm-1_and_gruneisen_parameter": [[43, -1.4], [44, -1.3], [50, -0.5], [53, -0.3], [56, -0.9], [57, -1.0], [63, -0.7], [65, -0.5], [117, 1.1], [120, 1.0], [135, 1.3], [136, 1.3], [187, 1.58], [194, 1.56], [196, 1.38], [204, 1.5], [209, 1.5], [211, 1.56], [213, 1.55], [219, 1.35], [219, 1.34], [224, 1.46], [226, 1.41], [230, 1.37]]}]}, "structure": {"cell": {"a": 6.101, "c": 12.059}, "sites": [["Cd", "2a", 0, 0, 0], ["In", "4d", 0, 0.5, 0.25], ["Sn", "2b", 0, 0, 0.5], ["As", "8i", 0.248, 0.248, 0.3757]], "relaxed_in": "r²SCAN+rVV10", "starting_structure": "a calculated one, made by putting other elements into a structure from the Materials Project or the Crystallography Open Database and relaxing it with the learned potential PET-OMat"}, "ground_state": {"method": "r²SCAN+rVV10", "program": "dft", "energy_above_hull_meV_per_atom": 1, "magnetic_order": "none"}, "notes_on_the_results": {"notes": ["As a check, a set that samples the zone more coarsely (2 special wavevectors, in supercells of up to 32 atoms) gives a mean coefficient of 4.8 × 10⁻⁶/K and a mean Grüneisen parameter of 0.60, both at 300 K. Along an axis the two sets' coefficients differ by up to 0.8 × 10⁻⁶/K. Both sets were chosen by the learned potentials PET-OMAD and PET-MAD, which give 6.2 and 5.1 × 10⁻⁶/K for the mean coefficient at 300 K, on structures that the potentials relaxed and DFT didn't.", "In the coarser set of wavevectors, the Grüneisen parameters of the groups of modes differ by up to 0.09, and their mean frequencies by up to 1%.", "Modes with a negative Grüneisen parameter, which stiffen as the crystal swells, take 2.4 × 10⁻⁶/K from the mean coefficient, which is 32% of what the rest adds. In the coarser set that share is 34%. They lie at 49 cm⁻¹ on average, with 34% of their kinetic energy on In.", "In DFT the crystal has no imaginary mode at the wavevectors that were calculated for these numbers, near the volume that zero-point motion gives it. The electrons are smeared by 0.25 eV, which can hide an instability that comes from states near the Fermi level. The crystal is stable throughout the zone in the learned potentials PET-OMAD, PET-MAD and PET-OMat, on structures that the potentials relaxed and DFT didn't.", "A separate calculation of its harmonic spectrum, by frozen waves, found no imaginary mode at its own wavevectors.", "The remaining notes are on the crystal's structure and ground state.", "The ground state's bands, in r²SCAN+rVV10, touch or overlap only slightly, and that functional can close a real gap."]}, "run_times": {"this_property": ["The learned potential PET-OMAD, relaxation, and quasi-harmonic phonons in supercells (8-atom unit cell): 81 s on 4 vCPUs (Intel Xeon).", "The learned potential PET-MAD, relaxation, and quasi-harmonic phonons in supercells (8-atom unit cell): 2.1 min on 4 vCPUs (Intel Xeon).", "The learned potential PET-OMat, relaxation, and quasi-harmonic phonons in supercells (8-atom unit cell): 1.8 min on 4 vCPUs (AMD EPYC).", "r²SCAN+rVV10 single point, 14 runs (8 atoms, 392 k-points): 32 to 45 s each on 4 vCPUs (Intel Xeon), summing to 9.2 min.", "r²SCAN+rVV10 single point, 112 runs (32 atoms): from 24 s (36 k-points) to 2.1 min (32 k-points) on 16 vCPUs, summing to 1.7 h.", "Together these used 28 vCPU-hours."]}}